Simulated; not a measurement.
{"formula": "NiZnGa", "space_group": "Amm2", "property": "Bader charges", "method": {"name": "r²SCAN, with Bader's analysis of the density", "program": "our DFT code", "known_error": "In our tests on over 100 crystals, our DFT code's and VASP's mean charges of an element differed by 0.01 e in the median, and by about 0.3 e at most, in perchlorates, where our DFT code's match a calculation with all the electrons."}, "notes": ["A Bader charge is not an oxidation state: in a salt it's usually smaller, and in an alloy it also counts how the atoms share the space.", "Our own script averages the atoms' charges, and gives any maximum of the density on a bond between two like atoms of a non-metal or metalloid to those atoms.", "Electrons between the atoms, as in an electride, count as an atom's unless the density has a maximum there."], "values": {"mean_charges_e": {"Ni": -0.44, "Zn": 0.2, "Ga": 0.24}, "mean_basin_volumes_Å3": {"Ni": 13.0, "Zn": 14.7, "Ga": 16.6}}, "structure": {"cell": {"a": 4.139, "b": 5.159, "c": 8.287}, "sites": [["Ni", "4d", 0, 0.2458, 0], ["Zn", "2a", 0, 0, 0.2532], ["Zn", "2b", 0.5, 0, 0.4858], ["Ga", "2a", 0, 0, 0.7462], ["Ga", "2b", 0.5, 0, 0.0108]], "relaxed_in": "r²SCAN", "starting_structure": "a calculated one from the Alexandria database"}, "ground_state": {"method": "r²SCAN", "program": "our DFT code", "energy_above_hull_meV_per_atom": 45, "magnetic_order": "none"}, "run_times": {"this_property": ["Our DFT code, r²SCAN single point with Bader charges (6 atoms, 1,000 k-points): 43 s on 4 vCPUs (AMD EPYC)."]}}